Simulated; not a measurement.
{"formula": "FeGeSbO6", "space_group": "P-31c", "property": "magnetic ground state among collinear orders", "method": {"name": "r²SCAN+U (U = 2.5 eV on Fe)", "program": "dft", "known_error": "On oxides and halides with a U in our tests, it told rightly whether a magnet has a net moment or is an antiferromagnet in 158 of 184, missed measured ordered moments by 0.3 μB on average, and gave an order to 10 of 11 that really have none. Its competing phases and elements may have used any of our builds. Put on one zero, their energies agreed within 0.13 meV per atom in nine of ten, but about one magnetic run in fifty ended in another state."}, "notes": ["The moments are spins alone, and a site's is that within a sphere whose radius is about 0.4 of its atom's shortest bond.", "The values with spin–orbit coupling rest on a further run, with no atom moved and the spins started along c. All the others leave it out.", "In our tests on oxides, the gap in r²SCAN with a U missed measured ones by 0.5 eV on average, and was about as often too wide as too narrow."], "caution": "Some of these results are doubtful; see the notes after them.", "structure": {"cell": {"a": 4.989, "c": 8.764}, "sites": [["Fe", "2b", 0, 0, 0], ["Ge", "2c", "1/3", "2/3", 0.25], ["Sb", "2d", "2/3", "1/3", 0.25], ["O", "12i", 0.013, 0.3519, 0.1309]], "relaxed_in": "r²SCAN+U (U = 2.5 eV on Fe)", "starting_structure": "a calculated one from the Alexandria database"}, "values": {"magnetic_order": "antiferromagnetic", "kind_of_order_is_decided_in_this_method": true, "net_moment_μB_per_formula_unit": 0.0, "site_moments_μB": {"Fe": [4.1, -4.1], "O": [0.07, -0.07]}, "with_spin_orbit": {"sizes_of_spin_moments_μB": {"Fe": 4.1}}, "without_it_on_the_same_k_points": {"sizes_of_spin_moments_μB": {"Fe": 4.1}}, "list_of_orders": [{"order": "the ground state's order (spins opposed in all of the Fe–Fe pairs at 4.38 Å and none at 4.99 Å)", "energy_meV_per_magnetic_atom": -20}, {"order": "spins opposed in none of the Fe–Fe pairs at 4.38 Å and 2/3 at 4.99 Å", "energy_meV_per_magnetic_atom": -13.0}, {"order": "spins opposed in half of the Fe–Fe pairs at 4.38 Å and 2/3 at 4.99 Å", "energy_meV_per_magnetic_atom": -10.9}, {"order": "spins opposed in half of the Fe–Fe pairs at 4.38 Å and none at 4.99 Å", "energy_meV_per_magnetic_atom": -10.3}, {"order": "parallel spins", "energy_meV_per_magnetic_atom": 0}]}, "ground_state": {"method": "r²SCAN+U", "program": "dft", "energy_above_hull_meV_per_atom": 72}, "notes_on_the_results": {"notes": ["By their coarse meshes of k-points, the list's energies can be several meV off.", "Another structure of this formula, one built by analogy with a form of CrGeSbO₆, in space group P4_2nm, lies 63 meV per atom below the crystal.", "Spins are opposed in all of the Fe–Fe pairs at 4.38 Å and in none at 4.99 Å. The spins form alternating (001) layers, 4.4 Å apart.", "This is the lowest state found from eight collinear starts. The list's distances and energies, per Fe, are from rougher runs with fewer k-points, on the structure relaxed from parallel spins. With the full k-points, and relaxed only where that promised a gain, this state lies 20 meV per Fe below parallel spins. Relaxing this order promised next to no gain, so its structure is the one to which the parallel start relaxed. The list leaves out further states, from −8.7 up."]}}